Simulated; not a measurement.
{"formula": "BaCaHgSb2", "space_group": "Cmc2_1", "property": "refractive index and optical absorption", "method": {"name": "r²SCAN+rVV10 by independent particles, moved to HSE06's gap, without excitons, local fields, phonons or spin–orbit coupling", "program": "dft", "known_error": "In our tests on 54 crystals with direct gaps over 1.2 eV, it missed the refractive index measured below the gap by 3% on average, while Abbe numbers were about a quarter too high, and absorption near the edge was often only half the measured."}, "notes": ["If p, d or f levels of Hg and Sb form a band edge, spin–orbit coupling mixes them, which can brighten a weak or forbidden transition, though not one that parity forbids, and can shrink the spread between polarisations.", "The remaining notes are on the crystal's structure and ground state.", "The ground state's two gaps alone don't show whether spin–orbit coupling has inverted the bands.", "With spin–orbit coupling a gap in r²SCAN+rVV10 is usually too narrow, unless the bands are inverted, so it needn't be nearer the real one than the gap without."], "caution": "Some of these results are doubtful; see the notes after them.", "values": {"refractive_index_at_long_wavelengths": 3.55, "electronic_permittivity": 12.6, "refractive_index_at_589_nm": 4.64, "refractive_index_at_589_nm_by_polarisation": {"along a": 4.64, "along b": 4.6, "along c": 4.7}, "birefringence_at_long_wavelengths": 0.09, "birefringence_at_589_nm": 0.106, "abbe_number": null, "onset_of_direct_absorption_at_1_per_μm_eV": 0.86, "onset_above_band_gap_eV": 0.22, "onset_of_direct_absorption_at_10_per_μm_eV": 1.86, "direct_absorption_at_589_nm_per_μm": 18, "efficiency_of_an_ideal_solar_cell_0.5_μm_thick_by_direct_absorption_percent": 17.8}, "structure": {"cell": {"a": 4.717, "b": 18.631, "c": 7.409}, "sites": [["Ba", "4a", 0, 0.1978, 0], ["Ca", "4a", 0, 0.0182, 0.307], ["Hg", "4a", 0, 0.4035, 0.1466], ["Sb", "4a", 0, 0.1658, 0.5167], ["Sb", "4a", 0, 0.4406, 0.5311]], "relaxed_in": "r²SCAN+rVV10", "starting_structure": "a calculated one from the Open Quantum Materials Database"}, "ground_state": {"method": "r²SCAN+rVV10", "program": "dft", "energy_above_hull_meV_per_atom": 0, "magnetic_order": "none"}, "notes_on_the_results": {"notes": ["Every transition is moved up by 0.24 eV, which makes the least direct gap 0.65 eV, as in HSE06. That is also its band gap, to within 0.02 eV.", "The transition across r²SCAN+rVV10's least direct gap, at Γ, is weak: its Kane energy 2|p|²/m is 0.37 eV, as a mean over polarisations (1.1 along a, 0.00 along b and 0.00 along c). The first transition at that point whose mean Kane energy is 1 eV or more lies 0.06 eV higher.", "Some polarisation reaches 1 per μm at 0.74 eV, and at 1.30 eV all of them do, a spread of 0.56 eV. By axis, it is first reached at 1.30 eV along a, 0.95 eV along b and 0.74 eV along c.", "Up to 8 eV, the mean ε₂, smoothed by 0.1 eV, has a peak of 20 at 2.6 eV.", "Light of 589 nm lies above the direct gap, so the index there is the real part of a complex one, which we haven't tested and which can change fast with the wavelength. The mean index doesn't rise from 656 nm to 486, where it is 4.42 and 4.27, so it has no Abbe number.", "Sunlight (AM1.5G) offers 61.3 mA/cm² above the band gap of 0.63 eV, of which a film 500 nm thick on a mirror, with no reflection at its front, absorbs 53.9. With only the radiative loss of a perfect absorber with that gap, a film's efficiency would be 17.8%.", "Spin–orbit coupling, which is left out, narrows the least direct gap by 0.20 eV, and may move the onsets by as much. A solar cell's efficiency could be far from this one.", "Spin–orbit coupling may invert these bands, which would make this spectrum's edge false.", "The onsets share the error of HSE06's gap. In our tests on 27 semiconductors to which it gave under 1 eV, HSE06 missed the measured gap by 0.2 eV on average.", "The remaining notes are on the crystal's structure and ground state.", "In r²SCAN+rVV10, a gap as narrow as this crystal's is often half the real one, or less."]}, "run_times": {"this_property": ["HSE06 single point with band energies (10 atoms, 48 k-points, bands at 2 k-points): 32 s on 16 vCPUs (Intel Xeon).", "r²SCAN+rVV10 single point with independent-particle optics (10 atoms, 135 k-points, 147 bands, k·p interpolation between the k-points): 1.7 min on 4 vCPUs (Intel Xeon).", "r²SCAN+rVV10 single point with independent-particle optics (10 atoms, 135 k-points, 1 k-point for the optics, 34 empty bands): 62 s on 4 vCPUs (Intel Xeon).", "Together these used 19 vCPU-minutes."]}}